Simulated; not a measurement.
{"formula": "SrVSiO5", "space_group": "C2/c", "property": "electronic permittivity and Born charges", "method": {"name": "HSE06 perturbation theory, with the ions held, on the structure from r²SCAN+U (U = 1 eV on V), in its magnetic order", "program": "dft", "known_error": "In our tests of HSE06 on 15 magnetic insulators, beside four in which it gave no value or didn't finish, the electronic permittivity was typically 6% from the measured one, and no crystal's mean error was much over 10%, except in two compounds of Eu, whose values were 20 and 51% too high."}, "notes": ["The indices and the reflectance, at normal incidence, hold well below the gap and above the vibrations, and the polarisability is by Clausius and Mossotti's relation. A single permittivity is a mean over directions, and the single index and the reflectance follow from the mean electronic permittivity. The principal indices are listed lowest first, and the birefringence is their spread.", "Tensors have x along a and y in the plane of a and b, and a Born tensor is that of the atom at its site's listed position, with a row for each direction of the field. An element's sites are numbered in the structure's order.", "The remaining notes are on the crystal's structure and ground state.", "r²SCAN+U can choose the wrong magnetic order, or give one to a crystal that really has none.", "A U can give moments to a compound with one d electron that really has none, as it does the metal SrVO₃, and VO₂, whose ions really pair."], "caution": "Some of these results are doubtful; see the notes after them.", "values": {"electronic_permittivity": 4.17, "refractive_index": 2.04, "principal_refractive_indices": [1.911, 1.938, 2.261], "birefringence": 0.35, "reflectance_below_the_gap": 0.117, "electronic_polarisability_Å3_per_formula_unit": 11.7, "electronic_permittivity_tensor": [[3.86, 0, -0.51], [0, 3.75, 0], [-0.51, 0, 4.91]], "born_charges_e": [{"site": "Sr", "mean": 2.52, "tensor": [[2.6, 0, 0.12], [0, 2.68, 0], [0.17, 0, 2.28]]}, {"site": "V", "mean": 6.33, "tensor": [[5.25, -0.15, -2.24], [0.53, 4.49, 0.09], [-1.81, 1.69, 9.26]]}, {"site": "Si", "mean": 3.65, "tensor": [[3.39, 0, 0.84], [0, 4.16, 0], [-0.21, 0, 3.41]]}, {"site": "O1", "mean": -3.54, "tensor": [[-2.16, 0, 2.6], [0, -1.56, 0], [2.53, 0, -6.91]]}, {"site": "O2", "mean": -2.19, "tensor": [[-1.76, 0.19, 0.16], [0.2, -2.78, -0.64], [0.28, -0.66, -2.04]]}, {"site": "O3", "mean": -2.29, "tensor": [[-2.78, -0.76, -0.82], [-0.73, -2.1, -0.41], [-0.61, -0.47, -1.98]]}]}, "structure": {"cell": {"a": 6.655, "b": 8.904, "c": 6.986, "beta": 113.24}, "sites": [["Sr", "4e", 0, 0.3337, 0.25], ["V", "4a", 0, 0, 0], ["Si", "4e", 0, 0.6873, 0.25], ["O", "4e", 0, 0.0552, 0.25], ["O", "8f", 0.0948, 0.2073, 0.6118], ["O", "8f", 0.1893, 0.4249, 0.9057]], "relaxed_in": "r²SCAN+U (U = 1 eV on V)", "starting_structure": "a calculated one from the Alexandria database"}, "ground_state": {"method": "r²SCAN+U", "program": "dft", "energy_above_hull_meV_per_atom": 11, "magnetic_order": "antiferromagnetic"}, "notes_on_the_results": {"notes": ["Where the gap without exact exchange is narrow or closed, as it is here, HSE06's electronic permittivity can be far off.", "The structure's stability wasn't tested in HSE06. In r²SCAN+U a vibration at Γ is imaginary, at 223i cm⁻¹."]}, "run_times": {"this_property": ["HSE06 single point (32 atoms, 24 k-points, spin-polarised): 8.1 min on 16 vCPUs (AMD EPYC).", "HSE06 DFPT permittivity and Born charges with their ground state (32 atoms, 24 k-points, further k-points of its own for the field's response, spin-polarised): 8.2 min on 32 vCPUs (AMD EPYC).", "Together these used 6.6 vCPU-hours."]}}